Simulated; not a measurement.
{"formula": "TlInVBr6", "space_group": "P-31c", "property": "effective masses", "method": {"name": "r²SCAN+U+rVV10 without spin–orbit coupling or phonons, as the bare bands' conductivity masses, averaged over each edge's carriers at 300 K", "program": "The DFT code and BoltzTraP2 26.3.1"}, "notes": ["A carrier's mass is the harmonic mean over directions.", "The distance to the next band is the least at one k-point, among the states within 0.1 eV of the edge.", "The masses are averaged over magnetic domains.", "Spin–orbit coupling on its heavy atoms can change the masses markedly.", "The moments are held in their order, which a real crystal may have lost at 300 K. Another order, even of nearly the same energy, can halve or double a heavy mass.", "These masses can depend strongly on the U, and with the same U two codes differed by a quarter in one of our tests. Real carriers in such a crystal may hop as small polarons, which are left out.", "The remaining notes are on the crystal's structure and ground state.", "In our tests on five chlorides and bromides, the gap in r²SCAN with a U was up to 1.5 eV too narrow.", "r²SCAN+U+rVV10 can choose the wrong magnetic order, or give one to a crystal that really has none."], "caution": "Some of these results are doubtful; see the notes after them.", "values": {"electron_mass_mₑ": 1.6, "electron_masses_by_direction_mₑ": {"in the ab plane": 1.8, "along c": 1.3}, "electron_density_of_states_mass_mₑ": 1.5, "effective_density_of_conduction_states_at_300_K_per_cm3": 4.7e+19, "distance_to_the_next_conduction_band_of_its_spin_eV": 0.0, "hole_mass_mₑ": 16, "hole_masses_by_direction_mₑ": {"in the ab plane": 16, "along c": 16}, "hole_density_of_states_mass_mₑ": 11, "effective_density_of_valence_states_at_300_K_per_cm3": 9.2e+20, "distance_to_the_next_valence_band_of_its_spin_eV": 0.0}, "structure": {"cell": {"a": 6.884, "c": 14.232}, "sites": [["Tl", "2b", 0, 0, 0], ["In", "2c", "1/3", "2/3", 0.25], ["V", "2d", "2/3", "1/3", 0.25], ["Br", "12i", 0.0056, 0.3713, 0.6423]], "relaxed_in": "r²SCAN+U+rVV10 (U = 1 eV on V)", "starting_structure": "a calculated one from the Alexandria database"}, "ground_state": {"method": "r²SCAN+U+rVV10", "program": "dft", "energy_above_hull_meV_per_atom": 28, "magnetic_order": "antiferromagnetic"}, "notes_on_the_results": {"notes": ["The magnetic cell is twice as large as the crystal's primitive cell. That folds the bands, so the next band can be the same one, brought from another wavevector."], "on_the_method": {"known_error": "We have no test on magnets or on bands as narrow as its holes', whose masses depend strongly on the functional and the U, and whose real carriers often hop as small polarons."}}, "run_times": {"this_property": ["r²SCAN+U+rVV10 single point with band energies, 8 runs (36 atoms, 54 k-points, spin-polarised): from 66 s (bands at 1 k-point) to 6.9 min (bands at 127 k-points) on 16 vCPUs (Intel Xeon), summing to 42 min.", "BoltzTraP2, band interpolation and Boltzmann transport (36 atoms, 20 bands, 257 irreducible k-points): 5 s on 4 vCPUs (Intel Xeon).", "Together these used 11 vCPU-hours."]}}